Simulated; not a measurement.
{"formula": "Pr2NiZrO6", "space_group": "P2_1/c", "property": "dielectric response", "method": {"name": "r²SCAN+U (U = 2.4 eV on Ni) finite displacements for the vibrations and the Born charges, by forces and Berry phases, and HSE06 perturbation theory for the electronic permittivity, at 0 K, in its magnetic order", "program": "our DFT code", "known_error": "In our tests of this method on magnetic insulators in which HSE06 gave a value, most of them with a U, the electronic permittivity was typically 5% from the measured one (12 crystals, whose mean errors reached 10%), and the static one typically 7% (15, many measured at room temperature, whose mean errors reached 21%), but no tested crystal had 4f in the core."}, "notes": ["The indices and the reflectance, at normal incidence, hold well below the gap and above the vibrations, and the polarisability is by Clausius and Mossotti's relation. A single permittivity is a mean over directions, and the single index and the reflectance follow from the mean electronic permittivity. The principal indices are listed lowest first, and the birefringence is their spread.", "Tensors have x along a and y in the plane of a and b, and a Born tensor is that of the atom at its site's listed position, with a row for each direction of the field. An element's sites are numbered in the structure's order.", "The listed frequencies are harmonic, at Γ and transverse, with each degenerate set given once. Stability away from Γ wasn't calculated.", "The remaining notes are on the crystal's structure and ground state.", "Pr is calculated as trivalent, with its 4f electrons held in the core, so their moment and levels are left out. Its PAW file is pslibrary's, regenerated with an added f projector that was set by agreement with VASP.", "Pr's filled 4f level can really lie above the anions' bands, and narrow the gap greatly.", "In our tests on oxides of divalent Mn or Ni, the gap in r²SCAN with a U was mostly too narrow, by up to 1.8 eV.", "r²SCAN+U can choose the wrong magnetic order, or give one to a crystal that really has none."], "caution": "Some of these results are doubtful; see the notes after them.", "values": {"static_permittivity": 20.5, "electronic_permittivity": 4.42, "ionic_permittivity": 16.0, "refractive_index": 2.1, "principal_refractive_indices": [2.077, 2.111, 2.12], "birefringence": 0.043, "reflectance_below_the_gap": 0.126, "electronic_polarisability_Å3_per_formula_unit": 16.5, "static_permittivity_tensor": [[21.9, 0, 0.6], [0, 19.3, 0], [0.6, 0, 20.3]], "electronic_permittivity_tensor": [[4.48, 0, 0.04], [0, 4.45, 0], [0.04, 0, 4.33]], "born_charges_e": [{"site": "Pr", "mean": 4.04, "tensor": [[4.25, 0.28, 0.09], [0.11, 4.11, 0], [-0.07, 0.13, 3.77]]}, {"site": "Ni", "mean": 2.22, "tensor": [[2.17, 0.11, -0.08], [0.03, 2.26, 0.06], [0.06, 0.06, 2.22]]}, {"site": "Zr", "mean": 5.22, "tensor": [[5.24, 0.12, 0.05], [0.32, 5.19, -0.22], [0.32, -0.08, 5.23]]}, {"site": "O1", "mean": -2.56, "tensor": [[-2.89, 0.39, -0.12], [0.39, -2.6, 0.05], [-0.18, -0.02, -2.2]]}, {"site": "O2", "mean": -2.6, "tensor": [[-2.5, -0.44, -0.26], [-0.46, -3.11, -0.39], [-0.22, -0.39, -2.18]]}, {"site": "O3", "mean": -2.6, "tensor": [[-2.57, 0.35, 0.31], [0.34, -2.12, 0.15], [0.28, 0.19, -3.11]]}], "infrared_active_frequencies_cm-1": [84, 101, 106, 152, 155, 159, 164, 178, 183, 210, 233, 235, 247, 255, 261, 266, 275, 293, 300, 305, 317, 338, 346, 365, 393, 449, 453, 485, 494, 502, 503, 521, 532], "permittivity_that_each_adds": [0.03, 0.03, 0.03, 1.49, 0.06, 1.67, 1.37, 0.9, 0.06, 0.37, 0.01, 0.27, 0.93, 1.04, 0.64, 0.02, 0.8, 1.92, 0.43, 0.11, 0.21, 0.02, 1.09, 1.27, 0.41, 0.03, 0.01, 0.01, 0.3, 0.3, 0.01, 0.21, 0.01], "other_optical_frequencies_cm-1": [107, 111, 132, 134, 145, 161, 206, 227, 258, 284, 309, 313, 363, 367, 416, 426, 429, 473, 491, 500, 514, 613, 672, 684], "highest_polar_longitudinal_frequency_cm-1": 651}, "structure": {"cell": {"a": 5.595, "b": 5.804, "c": 9.717, "beta": 124.47}, "sites": [["Pr", "4e", 0.2329, 0.056, 0.7486], ["Ni", "2a", 0, 0, 0], ["Zr", "2d", 0.5, 0, 0.5], ["O", "4e", 0.1492, 0.2005, 0.4481], ["O", "4e", 0.2453, 0.7047, 0.4453], ["O", "4e", 0.3517, 0.0341, 0.2498]], "relaxed_in": "r²SCAN+U (U = 2.4 eV on Ni)", "starting_structure": "a calculated one from the Open Quantum Materials Database"}, "ground_state": {"method": "r²SCAN+U", "program": "our DFT code", "energy_above_hull_meV_per_atom": 8, "magnetic_order_without_4f_moments": "antiferromagnetic"}, "notes_on_the_results": {"notes": ["Perturbation theory here doesn't take r²SCAN with spin, so the electronic permittivity is HSE06's, on the same structure. The field's k-mesh was a little too coarse. So HSE06's response is corrected by half of the change that PBEsol+U shows from that mesh to a converged one, since HSE06's electronic permittivity changed by about that share in our tests. Uncorrected, the mean electronic permittivity is 4.40.", "Of the 16.0 that the ions add to the mean permittivity, 1.92 comes from the vibration at 293 cm⁻¹ (kinetic energy 55% O and 33% Zr), 1.67 from that at 159 cm⁻¹ (36% Pr, 29% Ni, 18% O and 17% Zr) and 1.49 from that at 152 cm⁻¹ (38% O, 31% Ni, 17% Pr and 14% Zr). The polar vibrations' mean frequency, weighted by what each adds and taken over inverse squares, is 219 cm⁻¹.", "The lowest optical vibration's kinetic energy is 70% Pr, 16% Zr and 11% O, and the highest one's 100% O.", "The structure's symmetry forbids piezoelectricity.", "A comparison in PBEsol, with a U of 6.2 eV on Ni, on the crystal relaxed again, gave no result. One of its runs stopped before its end. That relaxation, and any run in PBEsol with phonons or Berry phases, count in this record's times, but not in its values."]}, "run_times": {"this_property": ["Our DFT code, r²SCAN+U finite-difference Γ-point phonons with their ground state (40 atoms, 16 k-points, spin-polarised): 85 min on 16 vCPUs (Intel Xeon).", "Our DFT code, r²SCAN+U single point with Berry-phase polarisation, 31 runs (40 atoms, 36 k-points, spin-polarised): 33 s to 6.1 min each on 16 vCPUs, summing to 50 min.", "Our DFT code, HSE06 single point (40 atoms, 9 k-points, spin-polarised): 8.2 min on 16 vCPUs (Intel Xeon).", "Our DFT code, HSE06 DFPT permittivity and Born charges with their ground state (40 atoms, 9 k-points, spin-polarised): 61 min on 32 vCPUs (Intel Xeon).", "Our DFT code, PBEsol+U single point (40 atoms, 16 k-points, spin-polarised): 2.3 min on 4 vCPUs (Intel Xeon Platinum 8488C).", "Our DFT code, PBEsol+U single point, 2 runs (40 atoms, 80 k-points, spin-polarised): 61 to 87 s each on 16 vCPUs (Intel Xeon).", "Our DFT code, PBEsol+U single point with band energies, 4 runs (40 atoms, 80 k-points, spin-polarised): from 43 s (bands at 28 k-points) to 2.8 min (bands at 73 k-points) on 16 vCPUs, summing to 7.8 min.", "Our DFT code, PBEsol+U DFPT permittivity and Born charges with their ground state (40 atoms, 9 k-points, spin-polarised): 5.4 min on 16 vCPUs (Intel Xeon).", "Our DFT code, PBEsol+U DFPT permittivity and Born charges with their ground state (40 atoms, 16 k-points, 96-point k-mesh for the field's response in a reduced basis, spin-polarised): 11 min on 32 vCPUs (Intel Xeon).", "Our DFT code, PBEsol+U relaxation (40 atoms, 16 k-points, spin-polarised, 6 steps): 3.5 min on 4 vCPUs (AMD EPYC 9R45).", "Our DFT code, PBEsol+U DFPT Γ-point phonons, permittivity and Born charges with their ground state, unfinished (40 atoms, 16 k-points, spin-polarised): 75 min on 16 vCPUs (Intel Xeon).", "Together these used 101 vCPU-hours."]}}